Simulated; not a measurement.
{"formula": "K2Be3Mn2F12", "space_group": "P2_13", "property": "magnetic ground state among collinear orders", "method": {"name": "r²SCAN+U (U = 1.7 eV on Mn)", "program": "dft", "known_error": "On oxides and halides with a U in our tests, it told rightly whether a magnet has a net moment or is an antiferromagnet in 158 of 184, missed measured ordered moments by 0.3 μB on average, and gave an order to 10 of 11 that really have none. Its competing phases and elements may have used any of our builds. Put on one zero, their energies agreed within 0.13 meV per atom in nine of ten, but about one magnetic run in fifty ended in another state."}, "notes": ["The moments are spins alone, and a site's is that within a sphere whose radius is about 0.4 of its atom's shortest bond.", "A label such as Mn1 counts that element's sites, in the structure's order.", "In our tests on five chlorides and bromides, the gap in r²SCAN with a U was up to 1.5 eV too narrow. We have tested no fluoride, whose gap may be several eV too narrow."], "caution": "Some of these results are doubtful; see the notes after them.", "values": {"magnetic_order": "ferrimagnetic", "kind_of_order_is_decided_in_this_method": false, "net_moment_μB_per_formula_unit": 0.0, "site_moments_μB": {"Mn1": 4.27, "Mn2": -4.28}, "list_of_orders": [{"order": "the ground state's order (spins opposed in all of the Mn1–Mn2 pairs at 4.57 Å, all at 4.95 Å and none of the Mn2–Mn2 pairs at 6.28 Å)", "energy_meV_per_magnetic_atom": -0.2}, {"order": "spins opposed in all of the Mn1–Mn2 pairs at 4.57 Å, 1/3 at 4.95 Å and 1/3 of the Mn2–Mn2 pairs at 6.28 Å", "energy_meV_per_magnetic_atom": -0.2}, {"order": "spins opposed in 3/4 of the Mn1–Mn2 pairs at 4.57 Å, 3/4 at 4.95 Å and none of the Mn2–Mn2 pairs at 6.28 Å", "energy_meV_per_magnetic_atom": -0.2}, {"order": "parallel spins", "energy_meV_per_magnetic_atom": 0}]}, "structure": {"cell": {"a": 10.121}, "sites": [["K", "4a", 0.0472, 0.0472, 0.0472], ["K", "4a", 0.8059, 0.8059, 0.8059], ["Be", "12b", 0.012, 0.2218, 0.3746], ["Mn", "4a", 0.3289, 0.3289, 0.3289], ["Mn", "4a", 0.5897, 0.5897, 0.5897], ["F", "12b", 0.0075, 0.0836, 0.7316], ["F", "12b", 0.0097, 0.0802, 0.3172], ["F", "12b", 0.0428, 0.8211, 0.2274], ["F", "12b", 0.0821, 0.8474, 0.7601]], "relaxed_in": "r²SCAN+U (U = 1.7 eV on Mn)", "starting_structure": "a measured one from the Crystallography Open Database"}, "ground_state": {"method": "r²SCAN+U", "program": "dft", "energy_above_hull_meV_per_atom": 5}, "notes_on_the_results": {"notes": ["By their coarse meshes of k-points, the list's energies can be several meV off.", "The lowest orders that were compared lie within 1 meV per magnetic atom of each other, so in this method the crystal would order only below about 10 K, if at all, unless other pairs of spins couple more strongly.", "The magnetic order is undecided, since the lowest states are too close to rank with confidence. One of them has a net moment of 2.5 μB per formula unit, and the values are for another. Its opposed Mn moments are equal, as in an antiferromagnet, and it counts as ferrimagnetic only because no symmetry relates their sites. Spins are opposed in all of the Mn1–Mn2 pairs at 4.57 Å and in all at 4.95 Å.", "This is the lowest state found from 22 collinear starts. The list's distances and energies, per Mn, are from rougher runs with fewer k-points, on the structure relaxed from parallel spins. With the full k-points, and relaxed only where that promised a gain, this state lies 0.2 meV per Mn below parallel spins. Relaxing this order promised next to no gain, so its structure is the one to which the parallel start relaxed. In the rougher runs, an opposed order at −0.2 meV per Mn has a gap in r²SCAN+U that is 0.22 eV wider than parallel spins'. The list leaves out further states, from −0.2 up."]}}